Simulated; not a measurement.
{"material": "Y(0001) on B-ended YB₂(0001) (aluminium diboride structure)", "family": "metal films on borides", "design": {"metal": "Y(0001)", "substrate": "YB2(0001):B"}, "interface": "Y(0001) on B-ended YB₂(0001) (aluminium diboride structure)", "metal_structure": "hcp", "model": "A clean film on a clean face, at 0 K. It is strained to a common cell with at least six of its atoms to a layer, and never to a smaller one or a multiple of that, even where the two lattices match, so it usually meets the face at many different sites. The work of adhesion is the work to part them, or twice the metal's surface energy if that is less. The contact angle follows from it by the Young–Dupré equation.", "method": "r²SCAN+rVV10 with PAW at 450 eV, in the DFT code. The learned potential PET-MAD searched for the face's reconstruction and the film's placing, and DFT relaxed the lowest that it found, with the ceramic's lower half held and the film's outer layers rigid. There is no dipole correction. Each material's crystal and surface energy, and an insulator's band edges, were calculated once beforehand, and aren't among this design's timed runs.", "check_against_measurements": {"summary": "The work of adhesion was compared with published wetting, mostly read at second hand (Samsonov 1973, Passerone 2006 and 2007, and others). Nearly all is of liquid drops, whose works were divided by 0.78, the median ratio of the liquids' measured tensions to the calculated surface energies. On 18 pairs, changes were 1.21 J/m² off, against 1.36 for predicting none. All 18 were calculated to wet fully, though 13 were measured at over 90°, perhaps on oxidised faces. Each value is then twice the metal's surface energy, whatever the substrate. With one disputed pair, Cu on TiB₂, the method is no better than predicting no change. The height is unchecked. Those pairs are all on TiB₂, ZrB₂ and HfB₂, so the other borides are unchecked, as are films of Sb, Bi and compounds.", "properties": {"work of adhesion": {"bar": "missed, with an error in a change of 1.21 J/m² where at most 0.45 was allowed, and 55% of signs right where 80% were needed", "least_change_taken_as_resolved": "1.3 J/m²"}}}, "warnings": ["This face's ending names its highest atoms, or an ionic crystal's highest cation, which needn't make up its whole outer plane."], "caution": "Some of these results are doubtful; see the notes after them.", "work_of_adhesion_J_per_m2": 2.42, "work_to_part_J_per_m2": 5.13, "work_to_part_before_sides_relax_J_per_m2": 5.99, "work_to_part_by_PET_MAD_J_per_m2": 5.0, "given_back_as_sides_relax_J_per_m2": {"film": 0.62, "ceramic": 0.24}, "contact_angle_degrees": 0, "metal_surface_energy_J_per_m2": 1.21, "ceramic_surface_energy_mean_of_both_faces_J_per_m2": 3.16, "first_layer_above_highest_ceramic_atom_angstrom": 1.8, "first_layer_to_nearest_ceramic_atom": {"Y–B": {"least_angstrom": 2.33, "mean_angstrom": 2.59, "film_atoms": 7, "film_atoms_near_the_least": 7, "near_means_within_angstrom": 0.35}, "Y–Y": {"least_angstrom": 3.79, "mean_angstrom": 3.89, "film_atoms": 7, "film_atoms_near_the_least": 6, "near_means_within_angstrom": 0.35}}, "in_the_top_angstrom_of_a_cell_of_the_bare_face": "2 B", "area_angstrom2": 84.6, "film_principal_strains": [0.0188, 0.0188], "angle_as_laid_between_film_shortest_in_plane_bond_and_face_shortest_repeat_degrees": 19.1, "k_mesh": [3, 3, 1], "crystals": ["YB₂ is indexed in P6/mmm, with a = 3.294 Å, c = 3.857 Å, as DFT relaxed it. It started from the Crystallography Open Database's entry 1510853, which PET-MAD relaxed first."], "structure_relaxed_by_PET_MAD": {"cell_angstrom": [[-4.942, -8.559, 0.0], [9.883, 0.0, 0.0], [0.0, 0.0, 31.355]], "elements": ["B", "B", "B", "B", "B", "B", "B", "B", "B", "B", "B", "B", "B", "B", "B", "B", "B", "B", "Y", "Y", "Y", "Y", "Y", "Y", "Y", "Y", "Y", "B", "B", "B", "B", "B", "B", "B", "B", "B", "B", "B", "B", "B", "B", "B", "B", "B", "B", "Y", "Y", "Y", "Y", "Y", "Y", "Y", "Y", "Y", "B", "B", "B", "B", "B", "B", "B", "B", "B", "B", "B", "B", "B", "B", "B", "B", "B", "B", "Y", "Y", "Y", "Y", "Y", "Y", "Y", "Y", "Y", "Y", "Y", "Y", "Y", "Y", "Y", "Y", "Y", "Y", "Y", "Y", "Y", "Y", "Y", "Y", "Y", "Y", "Y", "Y", "Y", "Y", "Y", "Y", "Y", "Y", "Y", "Y", "Y"], "positions_angstrom": [[6.615, -1.921, 15.158], [0.008, -1.947, 15.082], [3.275, -1.907, 15.156], [4.929, -4.763, 15.234], [-1.603, -4.733, 15.08], [1.61, -4.733, 15.08], [3.314, -7.617, 15.233], [-3.288, -7.587, 15.232], [0.008, -7.587, 15.153], [8.249, -1.01, 15.15], [1.665, -1.012, 15.162], [4.945, -0.948, 15.18], [6.638, -3.758, 15.163], [0.005, -3.802, 14.786], [3.239, -3.779, 15.15], [4.945, -6.654, 15.217], [-1.594, -6.618, 15.152], [1.587, -6.635, 15.168], [0.004, 0.008, 13.237], [3.301, 0.002, 13.216], [6.588, -0.004, 13.216], [-1.665, -2.84, 13.177], [1.669, -2.84, 13.174], [4.941, -2.846, 13.214], [-3.3, -5.706, 13.238], [0.001, -5.728, 13.175], [3.3, -5.71, 13.237], [6.585, -1.9, 11.255], [0.003, -1.898, 11.255], [3.304, -1.898, 11.254], [4.944, -4.758, 11.268], [-1.648, -4.758, 11.256], [1.654, -4.759, 11.255], [3.3, -7.609, 11.268], [-3.293, -7.608, 11.268], [0.004, -7.617, 11.254], [8.241, -0.943, 11.26], [1.648, -0.942, 11.26], [4.943, -0.95, 11.26], [6.585, -3.808, 11.26], [0.002, -3.804, 11.243], [3.302, -3.81, 11.259], [4.943, -6.657, 11.273], [-1.654, -6.658, 11.26], [1.657, -6.66, 11.26], [0.0, 0.0, 9.332], [3.294, 0.0, 9.332], [6.589, 0.0, 9.332], [-1.647, -2.853, 9.332], [1.647, -2.853, 9.332], [4.942, -2.853, 9.332], [-3.294, -5.706, 9.332], [-0.0, -5.706, 9.332], [3.294, -5.706, 9.332], [6.589, -1.902, 7.378], [-0.0, -1.902, 7.378], [3.294, -1.902, 7.378], [4.941, -4.755, 7.378], [-1.648, -4.755, 7.378], [1.647, -4.755, 7.378], [3.294, -7.608, 7.378], [-3.295, -7.608, 7.378], [-0.0, -7.608, 7.378], [8.236, -0.951, 7.377], [1.647, -0.951, 7.377], [4.941, -0.951, 7.377], [6.588, -3.804, 7.377], [-0.0, -3.804, 7.377], [3.294, -3.804, 7.377], [4.941, -6.657, 7.377], [-1.648, -6.657, 7.377], [1.647, -6.657, 7.377], [9.883, 0.0, 5.5], [3.294, 0.0, 5.5], [6.588, 0.0, 5.5], [8.236, -2.853, 5.5], [1.647, -2.853, 5.5], [4.941, -2.853, 5.5], [6.588, -5.706, 5.5], [-0.001, -5.706, 5.5], [3.294, -5.706, 5.5], [11.559, -8.628, 17.031], [4.992, -8.71, 17.03], [9.81, -11.395, 17.03], [1.758, -14.143, 17.027], [4.952, -12.357, 17.08], [8.082, -14.23, 17.028], [8.287, -8.498, 17.03], [9.881, -9.512, 20.293], [13.386, -8.24, 20.261], [6.436, -10.765, 20.042], [9.231, -13.182, 20.255], [2.809, -11.866, 20.036], [5.574, -14.458, 20.034], [7.025, -7.112, 20.253], [11.994, -9.912, 23.013], [5.64, -8.689, 23.013], [8.464, -11.135, 23.013], [1.404, -13.58, 23.013], [4.934, -12.358, 23.013], [7.758, -14.803, 23.013], [9.17, -7.466, 23.013], [9.876, -9.504, 25.856], [13.406, -8.282, 25.856], [6.346, -10.727, 25.856], [9.17, -13.173, 25.856], [2.816, -11.95, 25.856], [5.64, -14.396, 25.856], [7.052, -7.059, 25.856]]}, "structure_relaxed_by_DFT": {"cell_angstrom": [[-4.942, -8.559, 0.0], [9.883, 0.0, 0.0], [0.0, 0.0, 31.355]], "elements": ["B", "B", "B", "B", "B", "B", "B", "B", "B", "B", "B", "B", "B", "B", "B", "B", "B", "B", "Y", "Y", "Y", "Y", "Y", "Y", "Y", "Y", "Y", "B", "B", "B", "B", "B", "B", "B", "B", "B", "B", "B", "B", "B", "B", "B", "B", "B", "B", "Y", "Y", "Y", "Y", "Y", "Y", "Y", "Y", "Y", "B", "B", "B", "B", "B", "B", "B", "B", "B", "B", "B", "B", "B", "B", "B", "B", "B", "B", "Y", "Y", "Y", "Y", "Y", "Y", "Y", "Y", "Y", "Y", "Y", "Y", "Y", "Y", "Y", "Y", "Y", "Y", "Y", "Y", "Y", "Y", "Y", "Y", "Y", "Y", "Y", "Y", "Y", "Y", "Y", "Y", "Y", "Y", "Y", "Y", "Y"], "positions_angstrom": [[6.604, -1.915, 15.103], [-0.004, -1.931, 15.051], [3.273, -1.908, 15.104], [4.927, -4.76, 15.19], [-1.617, -4.742, 15.052], [1.623, -4.735, 15.051], [3.307, -7.617, 15.19], [-3.292, -7.59, 15.19], [0.005, -7.583, 15.107], [8.241, -0.999, 15.122], [1.654, -1.003, 15.131], [4.942, -0.95, 15.153], [6.63, -3.769, 15.132], [0.0, -3.803, 14.814], [3.248, -3.782, 15.121], [4.942, -6.656, 15.216], [-1.607, -6.626, 15.121], [1.6, -6.635, 15.131], [0.0, 0.009, 13.208], [3.29, 0.006, 13.198], [6.596, 0.002, 13.198], [-1.662, -2.845, 13.149], [1.662, -2.843, 13.149], [4.939, -2.859, 13.198], [-3.302, -5.709, 13.21], [0.001, -5.723, 13.149], [3.302, -5.71, 13.208], [6.58, -1.897, 11.252], [-0.0, -1.892, 11.245], [3.302, -1.897, 11.252], [4.941, -4.757, 11.256], [-1.656, -4.759, 11.245], [1.655, -4.759, 11.245], [3.296, -7.607, 11.256], [-3.297, -7.606, 11.256], [-0.0, -7.616, 11.252], [8.236, -0.942, 11.252], [1.647, -0.941, 11.253], [4.942, -0.951, 11.255], [6.58, -3.808, 11.253], [-0.0, -3.804, 11.244], [3.302, -3.808, 11.252], [4.942, -6.657, 11.261], [-1.655, -6.661, 11.251], [1.655, -6.662, 11.252], [0.0, 0.0, 9.332], [3.294, 0.0, 9.332], [6.589, 0.0, 9.332], [-1.647, -2.853, 9.332], [1.647, -2.853, 9.332], [4.942, -2.853, 9.332], [-3.294, -5.706, 9.332], [0.0, -5.706, 9.332], [3.294, -5.706, 9.332], [6.589, -1.902, 7.378], [-0.0, -1.902, 7.378], [3.294, -1.902, 7.378], [4.941, -4.755, 7.378], [-1.648, -4.755, 7.378], [1.647, -4.755, 7.378], [3.294, -7.608, 7.378], [-3.295, -7.608, 7.378], [-0.0, -7.608, 7.378], [8.236, -0.951, 7.377], [1.647, -0.951, 7.377], [4.941, -0.951, 7.377], [6.588, -3.804, 7.377], [-0.0, -3.804, 7.377], [3.294, -3.804, 7.377], [4.941, -6.657, 7.377], [-1.648, -6.657, 7.377], [1.647, -6.657, 7.377], [9.883, 0.0, 5.5], [3.294, 0.0, 5.5], [6.588, 0.0, 5.5], [8.236, -2.853, 5.5], [1.647, -2.853, 5.5], [4.941, -2.853, 5.5], [6.588, -5.706, 5.5], [-0.001, -5.706, 5.5], [3.294, -5.706, 5.5], [11.548, -8.599, 16.993], [4.971, -8.687, 17.001], [9.84, -11.406, 16.993], [1.75, -14.172, 17.0], [4.95, -12.356, 17.144], [8.108, -14.224, 17.001], [8.261, -8.524, 16.993], [9.879, -9.508, 20.271], [13.399, -8.243, 20.22], [6.447, -10.756, 20.053], [9.213, -13.188, 20.22], [2.795, -11.854, 20.047], [5.571, -14.469, 20.049], [7.024, -7.09, 20.22], [11.996, -9.914, 22.995], [5.642, -8.691, 22.995], [8.466, -11.137, 22.995], [1.407, -13.582, 22.995], [4.936, -12.359, 22.995], [7.76, -14.805, 22.995], [9.172, -7.468, 22.995], [9.878, -9.506, 25.837], [13.408, -8.284, 25.837], [6.348, -10.729, 25.837], [9.172, -13.175, 25.837], [2.819, -11.952, 25.837], [5.642, -14.397, 25.837], [7.054, -7.061, 25.837]]}, "work_of_adhesion_is_capped": "The calculated work to part is larger than the metal's own work of cohesion, so the work of adhesion is the latter. The work to part is the interface's, and a margin of under about 0.1 J/m² doesn't settle which would break first.", "notes_on_the_results": {"warnings": ["The first layer's atoms have moved sideways against one another by 1.0 Å in rms, so that layer has turned or rearranged under the rest of the film, and the results are for that structure. In PET-MAD this placing takes 5.00 J/m² to part, against a median of 4.97 for all 16.", "The ceramic's top, from which the height is taken, is at its highest B, and 0.23 Å above the bare face's. Of the atoms in its outer 1 Å, 14 of 18 B have risen by 0.12 to 0.24 Å and 1 of 18 B has sunk by 0.16 Å. The rest have kept their heights within 0.1 Å."]}, "run_times": ["search of a film's placings with PET-MAD (109 atoms): 64 s on 16 vCPUs (AMD EPYC).", "r²SCAN+rVV10 relaxation of a slab, 5 runs (28 to 109 atoms): 36 to 1,047 s each on 16 vCPUs (Intel Xeon)."]}